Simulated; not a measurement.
{"formula": "KYbW2O8", "space_group": "C2/c", "property": "relaxed structure and ground state", "method": {"name": "revPBE", "program": "dft", "in_general": "The crystal is relaxed with density functional theory in a plane-wave PAW code, using revPBE, a GGA functional, with spin. DFT starts from a learned potential's guess (PET-MAD or PET-OMat) where that lies near the starting structure, and from the starting structure too where the guess goes far. A few collinear magnetic orders are tried wherever a moment survives, and the relaxation keeps the starting symmetry unless such an order lowers it. All this is at 0 K, for perfectly ordered crystals, without zero-point energy, spin–orbit coupling, a Hubbard U or long-range dispersion forces.", "caveats": ["The ground state's runs didn't search the filling of the open d or f shell, so a state of lower energy, perhaps with a gap, may have been missed."]}, "notes": ["Yb's 4f electrons are in the valence. Functionals often place such levels poorly, and we haven't tested revPBE on them."], "caution": "Some of these results are doubtful; see the notes after them.", "structure": {"cell": {"a": 11.093, "b": 10.511, "c": 7.736, "beta": 131.61}, "sites": [["K", "4e", 0, 0.2022, 0.25], ["Yb", "4e", 0, 0.7755, 0.25], ["W", "8f", 0.1955, 0.5031, 0.7336], ["O", "8f", 0.0156, 0.3921, 0.9585], ["O", "8f", 0.1407, 0.094, 0.703], ["O", "8f", 0.1902, 0.4255, 0.4387], ["O", "8f", 0.2078, 0.1475, 0.1187]], "relaxed_in": "revPBE", "starting_structure": "a calculated one from the Materials Project", "before_relaxation": {"space_group": "C2/c", "cell": {"a": 11.215, "b": 10.847, "c": 7.488, "beta": 131.01}, "sites": [["K", "4e", 0, 0.2136, 0.25], ["Yb", "4e", 0, 0.7749, 0.25], ["W", "8f", 0.1947, 0.4967, 0.7015], ["O", "8f", 0.01, 0.3902, 0.961], ["O", "8f", 0.1493, 0.1068, 0.7021], ["O", "8f", 0.1848, 0.4412, 0.4371], ["O", "8f", 0.1944, 0.1422, 0.1247]]}}, "values": {"volume_Å3_per_atom": 14.05, "density_g_per_cm3": 6.97, "formation_energy_eV_per_atom": -2.255, "band_gap_eV": 0.0, "magnetic_order": "ferromagnetic", "net_spin_moment_μB_per_formula_unit": 1.0, "largest_atomic_spin_moment_μB": 0.81}, "notes_on_the_results": {"notes": ["Relaxed KYbW₂O₈: space group C2/c, 24 atoms in the primitive cell, 14.05 Å³ per atom, 6.97 g/cm³", "Neighbours: K has 10 O at 2.83 to 3.13 Å [2 more O at 3.61 Å]. Yb has 8 O (2 at 2.28, 4 at 2.32 and 2 at 3.00 Å). W has 6 O (5 at 1.79 to 2.11 and 1 at 2.39 Å) [WO₆ octahedron, uneven bonds, angles 73 to 103°]. O1 has 2 W at 2.02 and 2.11 Å (107° apart), 1 Yb at 2.32 Å and 1 K at 3.10 Å. O2 has 1 W at 1.81 Å, 1 Yb at 2.28 Å and 1 K at 2.96 Å. O3 has 2 W at 1.79 and 2.39 Å (135° apart) and 2 K at 2.83 and 2.90 Å. O4 has 1 W at 1.83 Å, 2 Yb at 2.32 and 3.00 Å and 1 K at 3.13 Å. The shortest W–W distance is 3.33 Å, Yb–W 3.70 Å, K–W 3.72 Å and K–Yb 3.87 Å.", "DFT ends in this structure both from the starting structure and from a learned potential's guess.", "Formation energy: −2.255 eV per atom, from bcc K (space group Im-3m), fcc Yb (space group Fm-3m), bcc W (space group Im-3m) and O₂ molecules.", "Magnetism: undecided, since the lowest states are too close to rank with confidence. One has opposed spins and no net moment, and the results here are for another, which is ferromagnetic, with a net moment of 1.00 μB per formula unit (μ₀M = 0.069 T). The moments within atomic spheres, whose radii are about 0.4 of each atom's shortest bond and so grow with it, are Yb 0.81, O1 0.04 μB.", "This is the lowest state found from 13 collinear starts. On the structure relaxed from parallel spins, rougher runs with fewer k-points give the states these energies in meV per Yb, by the share of Yb–Yb pairs that are opposed: parallel, 0; all at 4.19 Å and none at 6.10 Å, +1.4; none at 4.19 Å and half at 6.10 Å, +4.0; half at 4.19 Å and all at 6.10 Å, +4.6. With each relaxed and with the full k-points, the best other state lies 1.8 meV per Yb higher. The list leaves out further states, from +4.9 up.", "Band gap (revPBE): none, or under 0.05 eV. Its Fermi level lies about 0.1 eV below a gap of about 3.3 eV, with 2 holes between them for every 24 atoms. The density of states at the Fermi level, averaged over about 0.1 eV, is 0.64 per eV per atom. Its spin polarisation is 100%, in favour of the minority spin. It is a half-metal: the majority spin has a gap of 3.64 eV, with the Fermi level 0.18 eV above the gap's lower edge."]}, "run_times": {"this_calculation": ["The learned potential PET-MAD, first guess at the structure, which DFT may not use (24 atoms): 14 s on 4 vCPUs (AMD EPYC).", "revPBE single point, 3 runs (24 atoms): from 10 s (60 k-points, light settings) to 87 s (3×3×3 k-mesh, spin-polarised) on 4 vCPUs (AMD EPYC), summing to 2.7 min.", "revPBE single point, 14 runs (spin-polarised): from 15 s (24 atoms, 4×4×4 k-mesh, light settings) to 2.3 min (48 atoms, 32 k-points, light settings) on 16 vCPUs, summing to 14 min.", "revPBE single point (48 atoms, 144 k-points, spin-polarised): 16 min on 32 vCPUs (AMD EPYC).", "revPBE relaxation, 4 runs (spin-polarised): from 4.2 min (24 atoms, 5×5×5 k-mesh, 14 steps) to 36 min (48 atoms, 144 k-points, 8 steps) on 16 vCPUs, summing to 50 min.", "revPBE single point, with its SCF unconverged (48 atoms, 144 k-points, spin-polarised): 8.3 min on 16 vCPUs (AMD EPYC).", "revPBE single point with band energies, 2 runs (24 atoms, 288 k-points, spin-polarised): 2.1 min (bands at 24 k-points) and 6.9 min (bands at 213 k-points) on 16 vCPUs (Intel Xeon).", "Together these used 30 vCPU-hours."]}}